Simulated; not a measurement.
{"formula": "Ca2Fe22O33", "space_group": "P1", "property": "electric field gradients and quadrupole couplings", "method": {"name": "r²SCAN+U (U = 2.5 eV on Fe)", "program": "dft", "known_error": "In our tests on 74 crystals, none a known magnet or with a U, 83 quadrupole couplings lay typically 10% from the measured ones, but small ones can be far off, and in four salts with nearly degenerate d orbitals Fe's Mössbauer splittings were mostly 1.6 to 3 times too large."}, "notes": ["The gradients are for atoms at rest. Vzz is the tensor's principal value of largest size. A coupling is the size of eQVzz/h, for the isotope's tabulated quadrupole moment Q (Stone, IAEA, INDC(NDS)-0833, 2021). A site's number counts its element's sites in the structure's order.", "The gradients are those of the magnetic state, whose order, uneven filling of the orbitals or slight distortion can give a site a gradient or an asymmetry that the structure's symmetry forbids. Where it makes a site's atoms differ, the largest is given. An NQR line leaves out the hyperfine field of that order, which would split it.", "The remaining notes are on the crystal's structure and ground state.", "In our tests on oxides, the gap in r²SCAN with a U missed measured ones by 0.5 eV on average, and was about as often too wide as too narrow.", "r²SCAN+U can choose the wrong magnetic order, or give one to a crystal that really has none.", "With a U, an order of the d orbitals can distort a crystal far more than it really does."], "caution": "Some of these results are doubtful; see the notes after them.", "structure": {"cell": {"a": 5.932, "b": 5.941, "c": 20.951, "alpha": 82.11, "beta": 82.01, "gamma": 60.18}, "sites": [["Ca", "1a", 0, 0, 0], ["Ca", "1a", 0.0928, 0.0908, 0.7069], ["Fe", "1a", 0.0464, 0.045, 0.3534], ["Fe", "1a", 0.0462, 0.5451, 0.3534], ["Fe", "1a", 0.0471, 0.3648, 0.8533], ["Fe", "1a", 0.1363, 0.6126, 0.591], ["Fe", "1a", 0.1624, 0.155, 0.5034], ["Fe", "1a", 0.2534, 0.2545, 0.2353], ["Fe", "1a", 0.342, 0.3434, 0.9673], ["Fe", "1a", 0.3865, 0.7022, 0.8534], ["Fe", "1a", 0.4226, 0.4248, 0.7117], ["Fe", "1a", 0.4493, 0.474, 0.117], ["Fe", "1a", 0.4751, 0.9578, 0.1156], ["Fe", "1a", 0.5148, 0.5186, 0.44], ["Fe", "1a", 0.5463, 0.0453, 0.3534], ["Fe", "1a", 0.5779, 0.5716, 0.2668], ["Fe", "1a", 0.6209, 0.6383, 0.59], ["Fe", "1a", 0.6416, 0.1319, 0.591], ["Fe", "1a", 0.6699, 0.6643, 0.9951], ["Fe", "1a", 0.7089, 0.0416, 0.8536], ["Fe", "1a", 0.7515, 0.7466, 0.7395], ["Fe", "1a", 0.8394, 0.8353, 0.4716], ["Fe", "1a", 0.9301, 0.9352, 0.2035], ["Fe", "1a", 0.9567, 0.4532, 0.1158], ["O", "1a", 0.0054, 0.407, 0.9521], ["O", "1a", 0.0472, 0.0232, 0.8529], ["O", "1a", 0.0868, 0.4587, 0.7546], ["O", "1a", 0.1098, 0.6006, 0.1727], ["O", "1a", 0.1185, 0.1164, 0.174], ["O", "1a", 0.1844, 0.7017, 0.408], ["O", "1a", 0.1993, 0.1789, 0.4105], ["O", "1a", 0.2834, 0.7446, 0.6435], ["O", "1a", 0.311, 0.312, 0.0636], ["O", "1a", 0.3122, 0.2786, 0.6435], ["O", "1a", 0.3446, 0.8094, 0.0634], ["O", "1a", 0.3935, 0.3715, 0.8621], ["O", "1a", 0.3939, 0.9064, 0.2992], ["O", "1a", 0.4025, 0.6401, 0.9503], ["O", "1a", 0.4032, 0.3804, 0.2953], ["O", "1a", 0.4559, 0.685, 0.7566], ["O", "1a", 0.4848, 0.4805, 0.532], ["O", "1a", 0.4948, 0.9774, 0.5349], ["O", "1a", 0.5976, 0.1184, 0.1719], ["O", "1a", 0.6079, 0.6099, 0.1748], ["O", "1a", 0.6355, 0.0072, 0.9506], ["O", "1a", 0.689, 0.7101, 0.4115], ["O", "1a", 0.6914, 0.0838, 0.7564], ["O", "1a", 0.6989, 0.1838, 0.4077], ["O", "1a", 0.7025, 0.7267, 0.8451], ["O", "1a", 0.7475, 0.3093, 0.6437], ["O", "1a", 0.7796, 0.3452, 0.0636], ["O", "1a", 0.7815, 0.7786, 0.6433], ["O", "1a", 0.8102, 0.7813, 0.0628], ["O", "1a", 0.8932, 0.9115, 0.2963], ["O", "1a", 0.9082, 0.3882, 0.2988], ["O", "1a", 0.9765, 0.4898, 0.5342], ["O", "1a", 0.9791, 0.9687, 0.5328]], "relaxed_in": "r²SCAN+U (U = 2.5 eV on Fe)", "starting_structure": "a measured one from the Crystallography Open Database"}, "values": {"sites": {"Ca1": {"Vzz_1e21_V_per_m2": 0.91, "asymmetry": 0.16, "isotope": "43Ca", "quadrupole_coupling_size_MHz": 0.901, "highest_NQR_line_MHz": 0.193}, "Ca2": {"Vzz_1e21_V_per_m2": 0.91, "asymmetry": 0.28, "isotope": "43Ca", "quadrupole_coupling_size_MHz": 0.894, "highest_NQR_line_MHz": 0.19}, "Fe1": {"Vzz_1e21_V_per_m2": -2.44, "asymmetry": 0.36}, "Fe2": {"Vzz_1e21_V_per_m2": 15.9, "asymmetry": 0.14}, "Fe3": {"Vzz_1e21_V_per_m2": 20.1, "asymmetry": 0.45}, "Fe4": {"Vzz_1e21_V_per_m2": -4.39, "asymmetry": 0.85}, "Fe5": {"Vzz_1e21_V_per_m2": 1.05, "asymmetry": 0.28}, "Fe6": {"Vzz_1e21_V_per_m2": 16.1, "asymmetry": 0.14}, "Fe7": {"Vzz_1e21_V_per_m2": 2.48, "asymmetry": 0.73}, "Fe8": {"Vzz_1e21_V_per_m2": -2.51, "asymmetry": 0.95}, "Fe9": {"Vzz_1e21_V_per_m2": -1.54, "asymmetry": 0.72}, "Fe10": {"Vzz_1e21_V_per_m2": -4.09, "asymmetry": 0.98}, "Fe11": {"Vzz_1e21_V_per_m2": -4.84, "asymmetry": 0.78}, "Fe12": {"Vzz_1e21_V_per_m2": 1.1, "asymmetry": 0.13}, "Fe13": {"Vzz_1e21_V_per_m2": 2.39, "asymmetry": 0.96}, "Fe14": {"Vzz_1e21_V_per_m2": 1.08, "asymmetry": 0.14}, "Fe15": {"Vzz_1e21_V_per_m2": -4.14, "asymmetry": 0.91}, "Fe16": {"Vzz_1e21_V_per_m2": 4.21, "asymmetry": 0.78}, "Fe17": {"Vzz_1e21_V_per_m2": -1.5, "asymmetry": 0.51}, "Fe18": {"Vzz_1e21_V_per_m2": -1.97, "asymmetry": 0.53}, "Fe19": {"Vzz_1e21_V_per_m2": 2.61, "asymmetry": 0.56}, "Fe20": {"Vzz_1e21_V_per_m2": 16.1, "asymmetry": 0.14}, "Fe21": {"Vzz_1e21_V_per_m2": 1.04, "asymmetry": 0.47}, "Fe22": {"Vzz_1e21_V_per_m2": 3.88, "asymmetry": 0.83}, "O1": {"Vzz_1e21_V_per_m2": -4.22, "asymmetry": 0.63, "Vzz_axis": "at 87° to its shortest bond (to Fe)", "isotope": "17O", "quadrupole_coupling_size_MHz": 2.61, "highest_NQR_line_MHz": 0.735}, "O2": {"Vzz_1e21_V_per_m2": -5.01, "asymmetry": 0.34, "Vzz_axis": "at 90° to its shortest bond (to Fe)", "isotope": "17O", "quadrupole_coupling_size_MHz": 3.1, "highest_NQR_line_MHz": 0.911}, "O3": {"Vzz_1e21_V_per_m2": -4.24, "asymmetry": 0.6, "Vzz_axis": "at 87° to its shortest bond (to Fe)", "isotope": "17O", "quadrupole_coupling_size_MHz": 2.63, "highest_NQR_line_MHz": 0.742}, "O4": {"Vzz_1e21_V_per_m2": 3.25, "asymmetry": 0.49, "Vzz_axis": "towards a neighbouring Fe", "isotope": "17O", "quadrupole_coupling_size_MHz": 2.01, "highest_NQR_line_MHz": 0.578}, "O5": {"Vzz_1e21_V_per_m2": 3.11, "asymmetry": 0.42, "Vzz_axis": "towards a neighbouring Fe", "isotope": "17O", "quadrupole_coupling_size_MHz": 1.93, "highest_NQR_line_MHz": 0.56}, "O6": {"Vzz_1e21_V_per_m2": 3.31, "asymmetry": 0.24, "Vzz_axis": "towards a neighbouring Fe", "isotope": "17O", "quadrupole_coupling_size_MHz": 2.05, "highest_NQR_line_MHz": 0.607}, "O7": {"Vzz_1e21_V_per_m2": 3.63, "asymmetry": 0.62, "Vzz_axis": "towards a neighbouring Fe", "isotope": "17O", "quadrupole_coupling_size_MHz": 2.25, "highest_NQR_line_MHz": 0.633}, "O8": {"Vzz_1e21_V_per_m2": -1.42, "asymmetry": 0.89, "Vzz_axis": "at 61° to its shortest bond (to Fe)", "isotope": "17O", "quadrupole_coupling_size_MHz": 0.876, "highest_NQR_line_MHz": 0.236}, "O9": {"Vzz_1e21_V_per_m2": 2.98, "asymmetry": 0.07, "Vzz_axis": "towards a neighbouring Fe", "isotope": "17O", "quadrupole_coupling_size_MHz": 1.84, "highest_NQR_line_MHz": 0.553}, "O10": {"Vzz_1e21_V_per_m2": 1.53, "asymmetry": 0.85, "Vzz_axis": "at 82° to its shortest bond (to Fe)", "isotope": "17O", "quadrupole_coupling_size_MHz": 0.947, "highest_NQR_line_MHz": 0.257}, "O11": {"Vzz_1e21_V_per_m2": -1.45, "asymmetry": 0.89, "Vzz_axis": "at 62° to its shortest bond (to Fe)", "isotope": "17O", "quadrupole_coupling_size_MHz": 0.901, "highest_NQR_line_MHz": 0.243}, "O12": {"Vzz_1e21_V_per_m2": -4.64, "asymmetry": 0.44, "Vzz_axis": "at 85° to its shortest bond (to Fe)", "isotope": "17O", "quadrupole_coupling_size_MHz": 2.87, "highest_NQR_line_MHz": 0.832}, "O13": {"Vzz_1e21_V_per_m2": 3.4, "asymmetry": 0.6, "Vzz_axis": "towards a neighbouring Fe", "isotope": "17O", "quadrupole_coupling_size_MHz": 2.1, "highest_NQR_line_MHz": 0.595}, "O14": {"Vzz_1e21_V_per_m2": -4.09, "asymmetry": 0.46, "Vzz_axis": "at 81° to its shortest bond (to Fe)", "isotope": "17O", "quadrupole_coupling_size_MHz": 2.53, "highest_NQR_line_MHz": 0.731}, "O15": {"Vzz_1e21_V_per_m2": 3.39, "asymmetry": 0.28, "Vzz_axis": "towards a neighbouring Fe", "isotope": "17O", "quadrupole_coupling_size_MHz": 2.1, "highest_NQR_line_MHz": 0.621}, "O16": {"Vzz_1e21_V_per_m2": -3.74, "asymmetry": 0.51, "Vzz_axis": "at 83° to its shortest bond (to Fe)", "isotope": "17O", "quadrupole_coupling_size_MHz": 2.32, "highest_NQR_line_MHz": 0.664}, "O17": {"Vzz_1e21_V_per_m2": 3.1, "asymmetry": 0.02, "Vzz_axis": "towards a neighbouring Fe", "isotope": "17O", "quadrupole_coupling_size_MHz": 1.92, "highest_NQR_line_MHz": 0.575}, "O18": {"Vzz_1e21_V_per_m2": 3.25, "asymmetry": 0.56, "Vzz_axis": "towards a neighbouring Fe", "isotope": "17O", "quadrupole_coupling_size_MHz": 2.01, "highest_NQR_line_MHz": 0.572}, "O19": {"Vzz_1e21_V_per_m2": 3.23, "asymmetry": 0.56, "Vzz_axis": "towards a neighbouring Fe", "isotope": "17O", "quadrupole_coupling_size_MHz": 2.0, "highest_NQR_line_MHz": 0.568}, "O20": {"Vzz_1e21_V_per_m2": 3.1, "asymmetry": 0.01, "Vzz_axis": "towards a neighbouring Fe", "isotope": "17O", "quadrupole_coupling_size_MHz": 1.92, "highest_NQR_line_MHz": 0.575}, "O21": {"Vzz_1e21_V_per_m2": -3.56, "asymmetry": 0.49, "Vzz_axis": "at 80° to its shortest bond (to Fe)", "isotope": "17O", "quadrupole_coupling_size_MHz": 2.2, "highest_NQR_line_MHz": 0.633}, "O22": {"Vzz_1e21_V_per_m2": 3.39, "asymmetry": 0.26, "Vzz_axis": "towards a neighbouring Fe", "isotope": "17O", "quadrupole_coupling_size_MHz": 2.1, "highest_NQR_line_MHz": 0.621}, "O23": {"Vzz_1e21_V_per_m2": -3.87, "asymmetry": 0.44, "Vzz_axis": "at 79° to its shortest bond (to Fe)", "isotope": "17O", "quadrupole_coupling_size_MHz": 2.4, "highest_NQR_line_MHz": 0.694}, "O24": {"Vzz_1e21_V_per_m2": 3.4, "asymmetry": 0.6, "Vzz_axis": "towards a neighbouring Fe", "isotope": "17O", "quadrupole_coupling_size_MHz": 2.1, "highest_NQR_line_MHz": 0.595}, "O25": {"Vzz_1e21_V_per_m2": -4.7, "asymmetry": 0.45, "Vzz_axis": "at 89° to its shortest bond (to Fe)", "isotope": "17O", "quadrupole_coupling_size_MHz": 2.91, "highest_NQR_line_MHz": 0.842}, "O26": {"Vzz_1e21_V_per_m2": 1.53, "asymmetry": 0.86, "Vzz_axis": "at 83° to its shortest bond (to Fe)", "isotope": "17O", "quadrupole_coupling_size_MHz": 0.949, "highest_NQR_line_MHz": 0.257}, "O27": {"Vzz_1e21_V_per_m2": 1.62, "asymmetry": 0.73, "Vzz_axis": "at 84° to its shortest bond (to Fe)", "isotope": "17O", "quadrupole_coupling_size_MHz": 1.01, "highest_NQR_line_MHz": 0.278}, "O28": {"Vzz_1e21_V_per_m2": 2.98, "asymmetry": 0.03, "Vzz_axis": "towards a neighbouring Fe", "isotope": "17O", "quadrupole_coupling_size_MHz": 1.85, "highest_NQR_line_MHz": 0.554}, "O29": {"Vzz_1e21_V_per_m2": -1.42, "asymmetry": 0.98, "isotope": "17O", "quadrupole_coupling_size_MHz": 0.882, "highest_NQR_line_MHz": 0.234}, "O30": {"Vzz_1e21_V_per_m2": 3.63, "asymmetry": 0.63, "Vzz_axis": "towards a neighbouring Fe", "isotope": "17O", "quadrupole_coupling_size_MHz": 2.25, "highest_NQR_line_MHz": 0.633}, "O31": {"Vzz_1e21_V_per_m2": 3.31, "asymmetry": 0.23, "Vzz_axis": "towards a neighbouring Fe", "isotope": "17O", "quadrupole_coupling_size_MHz": 2.05, "highest_NQR_line_MHz": 0.608}, "O32": {"Vzz_1e21_V_per_m2": 3.22, "asymmetry": 0.52, "Vzz_axis": "towards a neighbouring Fe", "isotope": "17O", "quadrupole_coupling_size_MHz": 2.0, "highest_NQR_line_MHz": 0.571}, "O33": {"Vzz_1e21_V_per_m2": 3.11, "asymmetry": 0.4, "Vzz_axis": "towards a neighbouring Fe", "isotope": "17O", "quadrupole_coupling_size_MHz": 1.92, "highest_NQR_line_MHz": 0.56}}}, "ground_state": {"method": "r²SCAN+U", "program": "dft", "energy_above_hull_meV_per_atom": 18, "magnetic_order": "ferrimagnetic"}, "notes_on_the_results": {"notes": ["By Löwdin's projections, O12's p orbital along the axis of Vzz holds 1.79 electrons, and the two across it 1.71 each on average; O2's p orbital along the axis of Vzz holds 1.81 electrons, and the two across it 1.71 each on average; O25's p orbital along the axis of Vzz holds 1.79 electrons, and the two across it 1.71 each on average. These counts move charge from anions to cations, so they compare only between sites with like neighbours, and to about 0.03 electron. In our tests an imbalance of under 0.2 electron followed the gradient poorly.", "Where the asymmetry is near 1, Vzz's sign and axis say little.", "The remaining notes are on the crystal's structure and ground state.", "An atom of Fe has a shortest bond of 2.04 Å, against 2.18 in the starting structure.", "The crystal's relaxation began in space group R32 with 57 atoms in the primitive cell, and didn't keep that symmetry.", "The electrons with a U may settle in several states, and this is the lowest that a search found in this cell."]}, "run_times": {"this_property": ["r²SCAN+U single point with electric field gradients (57 atoms, 70 k-points, spin-polarised): 44 min on 16 vCPUs (AMD EPYC).", "r²SCAN+U single point (57 atoms, 70 k-points, spin-polarised): 47 min on 16 vCPUs (Intel Xeon).", "Together these used 24 vCPU-hours."]}}